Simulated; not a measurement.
{"formula": "CaAl4O7", "space_group": "C2/c", "property": "point defect", "of": {"defect": "interstitial Ca"}, "method": {"name": "r²SCAN supercell at one k-point, searched from several starting structures in PBEsol, relaxed in VASP, given its energies by single points in our DFT code, corrected for its size, and set against HSE06's band edges", "program": "VASP 6.6.1 for the supercells' structures, with our DFT code for their energies, our DFT code for the band edges and the permittivity, and pydefect 0.10.1 for the correction", "known_error": "This sort of defect wasn't checked systematically, but donors' levels deeper than 0.1 eV were 0.4 eV from measured ones on average, and anion vacancies' 0.6 eV; formation energies were 0.5 eV off for Schottky and Frenkel pairs, nearly all in halides, and a like calculation of neutral oxygen vacancies was 0.8 eV off. All those tests but the oxygen vacancies' had VASP's energies for the supercells, and not our DFT code's. The cells weren't relaxed again in our DFT code, which would usually change the energies only slightly."}, "notes": ["Charges from +2 to 0 were calculated, in a supercell of 96 atoms whose images lie 10.4 Å apart. There, at one mean-value k-point, away from Γ, VASP relaxed six defect structures with PBEsol, and then, with r²SCAN, the best at each charge that the defect held. A relaxation stops, often at its first step in the second functional, once it is predicted to gain under 4 meV more in the first or 8 meV in the second, and that gain is counted. One that runs out of steps may have up to 50 meV left. The size correction (after Kumagai and Oba) uses a static permittivity of 6.2 to 13.5 by axis.", "Only its likeliest places were calculated, so a lower one may have been missed. Only the nearest neighbours are listed, so longer bonds may be left out. HSE06 often makes so wide a gap too narrow, by a few tenths of an eV or, in the widest, by over 2 eV, so levels may lie further from one edge or both than is given, and one just inside the true gap may be missed. The edges' error also passes into the formation energies of charged states, and of those with a shallow or localised carrier.", "The remaining notes are on the crystal's structure and ground state.", "The gap in r²SCAN is typically 20 to 30% too narrow, by our tests."], "caution": "Some of these results are doubtful; see the notes after them.", "values": {"host_band_gap_eV": 5.83, "stable_charges": [2, 1], "further_charges_may_be_stable": true, "transition_levels": [{"charges": "+2/+1", "above_valence_band_eV": null, "below_conduction_band_eV": null}], "formation_energy_with_fermi_level_at_valence_band_top_eV": {"+2": -6.78, "+1": null}, "formation_energy_with_fermi_level_in_mid_gap_eV": -0.96, "growth_for_these_energies": {"favours_the_defect": "most", "chemical_potentials_from_elements_at_0_K_eV": {"Ca": -1.23}, "in_equilibrium_with": ["elemental Al", "solid CaAl₂O₄ from the Materials Project"]}, "opposite_growth": {"chemical_potentials_from_elements_at_0_K_eV": {"Ca": -5.64}, "in_equilibrium_with": ["O₂ gas at 1000 K and 1 bar", "solid Al₂O₃ from the Materials Project"], "adds_to_formation_energy_eV": 4.41}, "unpaired_electrons": {"+2": 0, "+1": 1}}, "structure": {"cell": {"a": 12.855, "b": 8.876, "c": 5.449, "beta": 106.51}, "sites": [["Ca", "4e", 0, 0.1937, 0.25], ["Al", "8f", 0.1204, 0.4405, 0.7442], ["Al", "8f", 0.1632, 0.0861, 0.8038], ["O", "4e", 0, 0.4681, 0.25], ["O", "8f", 0.1152, 0.0532, 0.0689], ["O", "8f", 0.1185, 0.2549, 0.6489], ["O", "8f", 0.1929, 0.4436, 0.0808]], "relaxed_in": "r²SCAN", "starting_structure": "a measured one from the Crystallography Open Database"}, "ground_state": {"method": "r²SCAN", "program": "our DFT code", "energy_above_hull_meV_per_atom": 3, "magnetic_order": "none"}, "notes_on_the_results": {"notes": ["Aligned by the mean electrostatic potential, HSE06's valence-band top lies 0.83 eV below r²SCAN's, and its conduction-band bottom 0.22 eV above r²SCAN's, whose gap is 4.78 eV with the supercell's settings. Unless it is said below, a deep level stays put while those edges move, so its depth changes by that edge's shift.", "The formation energies and levels are from single points in our DFT code with r²SCAN, at the same k-point, on the structures that VASP relaxed: the perfect cell's and the defect's at a charge of +2, and also as the trapped electron distorts it. The elements' energies are our DFT code's too, as the chemical potentials are. The structures, the spins, the orbitals that decide which states count, the band masses and the relaxation that follows a capture are VASP's. So are r²SCAN's own gap and band edges above.", "It isn't known whether the defect can turn negative.", "At a charge of +2, it has 6 O at 2.25 to 2.56 Å. At a charge of +1 the defect has the localised electron. 47% of its orbital is on one Ca, with 8% on another Ca nearby. The first Ca's 6 bonds to O, of 2.25 to 2.56 Å, lengthen by between 0.00 and 0.15 Å.", "These energies put the crystal 3 meV per atom above its competing phases of other formulas, which is within the functional's error, so it is taken as level with them, which narrows the chemical potentials' range or fixes them. From its element at 0 K, whatever else that would form, it costs 1.23 eV less.", "The following capture's numbers are only for information, and aren't settled, since the energy of one of its two charges isn't. At a charge of +1 the defect can capture a hole from the valence-band top, which frees 5.21 eV. The atoms then move, by 1.9 amu^½ Å in mass-weighted distance, and give 0.70 eV to phonons, so the emission peaks at 4.51 eV. Of that relaxation, 0.40 eV is the correction for the cell's size, mostly for the ions' polarisation beyond it. The motion and its forces are only those within the cell. By the forces that set off that motion, the phonons' mean energy is 65 meV, and so the Huang–Rhys factor is 11. That makes the band 0.50 eV wide at half its height in the cold, and 0.54 eV at 300 K. The two states' parabolas cross 7.3 eV up, which is the classical barrier to capture without light. Any error in HSE06's gap passes into these energies.", "At a charge of +1 the electron is loosely trapped. In our tests such ones came out up to 1.1 eV deeper than in HSE06, so that charge's energy and levels aren't settled. Whether a charge more negative than +1 is stable isn't known, since that turns on an energy that this method can't give.", "These numbers aren't settled, and are only for information. With the Fermi level at the valence-band top, the formation energy came out at −1.58 eV at a charge of +1 and 4.16 eV or less at 0. A bound isn't a run's energy, but that of the next charge with a weakly bound carrier added. A localised carrier's energy is from an orbital of the distorted cell without it, and moves with its band edge from r²SCAN to HSE06. Counted from the valence-band top, the runs put the level (+2/+1) at 5.21 eV.", "O₂ is taken as no richer than at 1000 K and 1 bar, and all else is at 0 K. With the Fermi level less than 3.39 eV above the valence-band top its energy is below zero, so it would form until it had pushed the Fermi level back."]}, "run_times": {"this_property": ["Our DFT code, r²SCAN single point, 4 runs: from 13 s (24 atoms, 36 k-points) to 29 s (96 atoms, 1 k-point) on 4 vCPUs, summing to 92 s.", "Our DFT code, HSE06 single point (24 atoms, 30 k-points): 58 s on 16 vCPUs (AMD EPYC).", "Our DFT code, r²SCAN single point with band energies, 2 runs (24 atoms, 60 k-points): 16 s (bands at 4 k-points) and 21 s (bands at 14 k-points) on 4 vCPUs.", "Our DFT code, r²SCAN DFPT Γ-point phonons, permittivity and Born charges with their ground state (24 atoms, 36 k-points, further k-points of its own for the field's response): 36 s on 16 vCPUs (AMD EPYC).", "pydefect, finite-size charge corrections, 10 runs: 2 to 10 s each on 4 vCPUs (AMD EPYC), summing to 39 s.", "Its runs, timed or not, include those on the perfect crystal, and any on an element, but not those behind its hull of competing phases."]}}